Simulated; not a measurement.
{"formula": "BiNbNiSe3", "space_group": "P2_1/m", "property": "orbital make-up of the electronic states", "method": {"name": "r²SCAN, with Löwdin's projections of the states", "program": "our DFT code", "known_error": "In our tests on 61 crystals, our DFT code and VASP agreed within 0.05 eV on a centre and 1 point on a share nine times in ten, but another choice of orbitals often changes a share by 10 to 60% of itself, and typically moves a centre by 0.1 eV, or by 0.3 for an early metal's d and 0.7 for a metal's p."}, "notes": ["Our DFT code projects the states on free atoms' orbitals, made orthogonal by Löwdin's method, and our own script averages over energy, so counts and shares are approximate.", "A shell's centre is the mean energy of the middle 80% of its filled states, over all its element's atoms, and its marks are the means around their 10% and 90% points. Its count includes its share of the bonds, so a formally empty shell has one too.", "Energies are from the Fermi level, and states are counted down to −12 eV, or −17 for Bi 6s, Bi 6p, Nb 4d and Se 4p. A shell may have gaps between its marks, so its centre is a mean and needn't be a level. Weight in a distant band can pull a mark far out, and the centre too.", "Densities of states are of both spins, and are converged to about 5%, except beside narrow peaks and in dips. Those at the Fermi level are averaged over about 0.1 eV, so beside a steep edge they take in its tail.", "The rest of the states lies in shells that aren't named, such as most elements' outer s, or in no orbital, as between the atoms. Most metals' empty p shells aren't projected on, so their neighbours' counts and shares take in part of that weight.", "These states are calculated without spin–orbit coupling, which would split Bi 6p and Se 4p."], "values": {"filled_shells": {"Bi 6s": {"electrons_per_atom": 1.9, "centre_eV": -11.08, "lower_mark_eV": -13.1, "upper_mark_eV": -7.3}, "Bi 6p": {"electrons_per_atom": 2.8, "centre_eV": -2.86, "lower_mark_eV": null, "upper_mark_eV": -0.5}, "Ni 3d": {"electrons_per_atom": 8.8, "centre_eV": -2.02, "lower_mark_eV": -4.1, "upper_mark_eV": -0.7}, "Nb 4d": {"electrons_per_atom": 4.1, "centre_eV": -3.23, "lower_mark_eV": null, "upper_mark_eV": -0.8}, "Se 4p": {"electrons_per_atom": 4.4, "centre_eV": -3.67, "lower_mark_eV": -5.5, "upper_mark_eV": -1.3}}, "states_at_the_fermi_level_per_eV_per_atom": 0.38, "mean_states_per_eV_per_atom_in_ranges_from_the_fermi_level": {"−1.5 to 0 eV": 0.68, "−0.3 to 0 eV": 0.39, "0 to 0.3 eV": 0.39, "0 to 1.5 eV": 0.55}, "shares_at_the_fermi_level_percent": {"Bi 6p": 33, "Nb 4d": 23, "Se 4p": 21, "Ni 3d": 18, "the rest": 5}, "states_at_the_fermi_level_per_eV_per_atom_of_its_element": {"Bi 6s": 0.008, "Bi 6p": 0.76, "Ni 3d": 0.42, "Nb 4d": 0.53, "Se 4p": 0.16}}, "structure": {"cell": {"a": 9.141, "b": 3.565, "c": 9.887, "beta": 115}, "sites": [["Bi", "2e", 0.0179, 0.25, 0.3831], ["Ni", "2e", 0.4748, 0.25, 0.0871], ["Nb", "2e", 0.534, 0.25, 0.7087], ["Se", "2e", 0.2557, 0.25, 0.1524], ["Se", "2e", 0.3358, 0.25, 0.8233], ["Se", "2e", 0.6546, 0.25, 0.4987]], "relaxed_in": "r²SCAN", "starting_structure": "a calculated one from the Alexandria database"}, "ground_state": {"method": "r²SCAN", "program": "our DFT code", "energy_above_hull_meV_per_atom": 90, "magnetic_order": "none"}, "notes_on_the_results": {"notes": ["Part of Bi 6p lies far down, among the s bands, which pull its lower mark down to −8.1 eV, so that isn't given as a value.", "Part of Nb 4d lies far down, among the s bands, which pull its lower mark down to −8.4 eV, so that isn't given as a value.", "Within 1.5 eV of the Fermi level the density of states, per eV and atom and averaged over about 0.1 eV, is highest (1.27) at the lower end of that range. Within 1.5 eV of the Fermi level it is lowest (0.32) at −0.30 eV."]}, "run_times": {"this_property": ["Our DFT code, r²SCAN single point with density of states (12 atoms, 200 k-points, 1,152-point k-mesh for the density of states): 1.8 min on 16 vCPUs (Intel Xeon)."]}}